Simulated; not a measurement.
{"formula": "RbHgRuBr6", "space_group": "P312", "property": "a calculation that gave no result", "of": {"calculation": "a Mössbauer calculation", "settings": {"element": "Ru"}}, "method": {"name": "a Mössbauer calculation, for the crystal as relaxed in r²SCAN+rVV10", "program": "dft"}, "notes": ["The remaining notes are on the crystal's structure and ground state.", "Without a U, the gap in r²SCAN+rVV10 of a compound with moments on an open d shell can be several times too narrow.", "The magnetic orders were compared without spin–orbit coupling, which is strong on Ru, and can change which is lowest.", "r²SCAN+rVV10 can choose the wrong magnetic order, or give one to a crystal that really has none."], "structure": {"cell": {"a": 6.952, "c": 7.371}, "sites": [["Rb", "1a", 0, 0, 0], ["Hg", "1d", "1/3", "2/3", 0.5], ["Ru", "1f", "2/3", "1/3", 0.5], ["Br", "6l", 0.3757, 0.0345, 0.3044]], "relaxed_in": "r²SCAN+rVV10", "starting_structure": "a calculated one from the Alexandria database"}, "ground_state": {"method": "r²SCAN+rVV10", "program": "dft", "energy_above_hull_meV_per_atom": 65, "magnetic_order": "antiferromagnetic"}, "notes_on_the_results": {"notes": ["The electrons settled in another state when they were calculated again."]}, "run_times": {"this_calculation": ["r²SCAN+rVV10 single point with electric field gradients, 2 runs (18 atoms, 192 k-points, spin-polarised): 91 s to 2.8 min each on 16 vCPUs."]}}